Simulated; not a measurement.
{"series": "dissociative adsorption, as the site changes (reaction: Zn(C₂H₅)₂(g) → ZnC₂H₅* + C₂H₅*; crystal: AlN; face: (10-10); cover of the other sites: none)", "what_changes": "the site", "about": "These values are gathered from the members' own records, and the series may have further members that aren't given here. A pair of members is compared in the methods that have both. The methods disagree on it if two put it in opposite orders, each by more than any stated margin, and it's otherwise too close to tell if one is within that margin. Signs are counted likewise. A percentage is null where the mean size is within the margin. Agreement between methods doesn't show that they're right.", "quantities": [{"quantity": "the reaction energy, in eV", "methods_and_checks": ["Plane-wave PAW DFT on slabs in VASP 6.6.1, with no zero-point terms. A learned potential proposed the structures, r²SCAN+rVV10 converged them, and any other method is a single point on those. This sort of step missed our check against measurements. Against 3 measured activation energies of hydrides' and HCl's sticking on Si(001) and Ge(001), with zero-point terms added and the lowest of our mechanisms for each, r²SCAN+rVV10 was off by 0.33 eV on average (98% of their mean size), and too low in each. On the same structures the error was 0.26 eV (77%) in HSE06-D3(BJ), 0.21 eV (62%) in rev-vdW-DF2, 0.19 eV (57%) in RPBE. An apparent activation energy of sticking is only a rough measure of the saddle's energy from the gas. These checks, and any counts of repeated searches, are from calculations in our DFT code, another code. On our DFT code's structures for 81 cases, VASP's barriers and energies differed from that code's by a mean 0.016 eV in r²SCAN+rVV10 (1.4% of their mean size), by 0.009 eV or less in HSE06-D3(BJ) and RPBE (under 1%), and by 0.031 eV in rev-vdW-DF2 (3%). In the 38 quickest of 64 cases that were repeated whole, r²SCAN+rVV10's values differed by a median 0.013 eV (1%). But three of those searches ended with another path or site, and had values up to fourfold, or 1.5 eV, apart. RPBE has no dispersion term, so can put a state that dispersion binds, as it does a large adsorbed molecule, far too high. The methods' agreement is therefore also counted without it."], "members": [{"member": "at two bonded surface atoms (bare Al and bare N)", "note": "In RPBE another of its products lies lower.", "r²SCAN+rVV10": -2.89, "HSE06-D3(BJ)": -3.07, "rev-vdW-DF2": -2.57, "RPBE": -1.23}, {"member": "at two top atoms that face each other across a trough (bare Al and bare N)", "note": "Its own record lists a doubt.", "r²SCAN+rVV10": -2.49, "HSE06-D3(BJ)": -2.65, "rev-vdW-DF2": -2.12, "RPBE": -0.74}], "agreement": {"margin": 0.03, "all methods but RPBE": {"on_each_member's_sign": {"agree": 2, "disagree": 0}, "on_each_pair's_order": {"agree": 1, "disagree": 0}}, "all methods": {"on_each_member's_sign": {"agree": 2, "disagree": 0}, "on_each_pair's_order": {"agree": 1, "disagree": 0}}, "HSE06-D3(BJ) against r²SCAN+rVV10": {"on_each_member's_sign": {"agree": 2, "disagree": 0}, "on_each_pair's_order": {"agree": 1, "disagree": 0}, "mean_difference": -0.17, "mean_absolute_difference_as_percent_of_the_mean_size": 6.3, "mean_absolute_difference_in_changes_between_members_as_percent_of_their_mean_size": 5.0}, "rev-vdW-DF2 against r²SCAN+rVV10": {"on_each_member's_sign": {"agree": 2, "disagree": 0}, "on_each_pair's_order": {"agree": 1, "disagree": 0}, "mean_difference": 0.345, "mean_absolute_difference_as_percent_of_the_mean_size": 12.8, "mean_absolute_difference_in_changes_between_members_as_percent_of_their_mean_size": 12.5}, "RPBE against r²SCAN+rVV10": {"on_each_member's_sign": {"agree": 2, "disagree": 0}, "on_each_pair's_order": {"agree": 1, "disagree": 0}, "mean_difference": 1.71, "mean_absolute_difference_as_percent_of_the_mean_size": 63.4, "mean_absolute_difference_in_changes_between_members_as_percent_of_their_mean_size": 22.5}}}]}